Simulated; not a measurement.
{"formula": "Sn3GeO8", "space_group": "Immm", "property": "point defect", "of": {"defect": "interstitial H"}, "method": {"name": "HSE06 supercell at one k-point, with the atoms relaxed from where r²SCAN left them after a search in PBEsol, and corrected for its size, with r²SCAN's changes of energy in a larger supercell of 252 atoms", "program": "VASP 6.6.1, with our DFT code for the band gap and the permittivities, and pydefect 0.10.1 for the correction", "known_error": "Hydrogen's levels were 0.09 eV from measured ones on average in eight semiconductors; those tests had no larger supercell and no relaxation in the hybrid."}, "notes": ["Charges from +1 to −1 were calculated, in a supercell of 96 atoms whose images lie 11.2 Å apart. There, at one mean-value k-point, away from Γ, VASP relaxed 15 defect structures with PBEsol, and then, with r²SCAN, the best at each charge that the defect held. A relaxation stops, often at its first step in the second functional, once it is predicted to gain under 4 meV more in the first or 8 meV in the second, and that gain is counted. One that runs out of steps may have up to 50 meV left. The size correction (after Kumagai and Oba) uses a static permittivity of 10.2 to 13.8 by axis.", "Only its likeliest places were calculated, so a lower one may have been missed. Only the nearest neighbours are listed, so longer bonds may be left out.", "The remaining notes are on the crystal's structure and ground state.", "The gap of an oxide of Zn, Cd, In or tetravalent Sn in r²SCAN is often half the real one."], "caution": "Some of these results are doubtful; see the notes after them.", "structure": {"cell": {"a": 6.239, "b": 6.609, "c": 6.627}, "sites": [["Sn", "2a", 0, 0, 0], ["Sn", "4f", 0.2494, 0.5, 0], ["Ge", "2b", 0, 0.5, 0.5], ["O", "4g", 0, 0.3028, 0], ["O", "4h", 0, 0.2028, 0.5], ["O", "8m", 0.2675, 0, 0.1874]], "relaxed_in": "r²SCAN", "starting_structure": "an ordered model of a disordered alloy, made by putting other elements into a structure from the Materials Project or the Crystallography Open Database and relaxing it with the learned potential PET-OMat"}, "values": {"host_band_gap_eV": 2.89, "stable_charges": [1, 0], "transition_levels": [{"charges": "+1/0", "above_valence_band_eV": 2.87, "below_conduction_band_eV": 0.02, "kind": "shallow donor"}]}, "ground_state": {"method": "r²SCAN", "program": "our DFT code", "energy_above_hull_meV_per_atom": 35, "magnetic_order": "none"}, "notes_on_the_results": {"notes": ["VASP then relaxed the perfect cell and three of the defect's structures in HSE06, on the same lattice. The perfect cell's atoms moved by up to 0.01 Å, which gained 0.01 eV, and the defect's structures were given the same moves beforehand. The valence-band top is the perfect cell's highest level, moved by r²SCAN's step from its k-point to the true top. The gap of 2.89 eV is HSE06's by our DFT code on r²SCAN's structure, plus the 0.02 eV by which relaxing widened it at the cell's k-point. These values leave out spin–orbit coupling, which hardly changes the ground state's gap.", "With r²SCAN, VASP also relaxed the states that are stable or nearly so in a larger supercell, of 252 atoms whose images lie 14.6 Å apart, and corrected them likewise. That changed their energies by +0.01 eV at +1. HSE06 wasn't run in that cell, and its energies at those charges are given the same changes.", "As the Fermi level rises through the gap, the defect's charge goes from +1 to 0. (+1/0) is shallow: no deeper state of its electron was found, and a hydrogen-like model with a calculated band mass of 0.23 free-electron masses binds it by roughly 0.02 eV. No negative state was found to be stable in the gap.", "Counting from the valence-band top, the study from r²SCAN's energies, in HSE06's gap of 2.87 eV on r²SCAN's structure, has (+1/0) shallow, about 0.02 eV from the conduction-band bottom by a hydrogen-like model.", "At a charge of +1, it has 1 O at 0.99 Å.", "In HSE06 some of the charge is in a band at a charge of 0, so that state is left out.", "The defect's own relaxation in HSE06 gained 0.01 eV at +1 and 0.02 eV at −1.", "From H₂ gas at 1000 K and 1 bar, whatever else that would form, H⁺ costs −1.94 eV with the Fermi level at the valence-band top.", "These further numbers aren't settled. A state at a charge of 0 isn't counted, since some of the charge is in a band. If it is counted, then by HSE06's own states, at +1, 0 and −1, (+1/0) lies 0.74 eV inside the conduction band. The energy of so spread an electron depends on the cell. At its one k-point, the perfect crystal's lowest empty level lies 1.04 eV above the conduction-band bottom, and the electron gains up to 0.12 eV by exchange with itself.", "A shallow level's depth isn't the hybrid's own, since the model takes its mass and permittivity from the study in r²SCAN. HSE06 often makes so wide a gap too narrow, by a few tenths of an eV or, in the widest, by over 2 eV, so levels may lie further from one edge or both than is given, and one just inside the true gap may be missed."]}, "run_times": {"this_property": ["Our DFT code, r²SCAN single point (12 atoms, 4×4×4 k-mesh): 4 s on 4 vCPUs (AMD EPYC).", "Our DFT code, HSE06 single point (12 atoms, 4×4×4 k-mesh): 16 s on 16 vCPUs (AMD EPYC).", "Our DFT code, r²SCAN single point with band energies (12 atoms, 5×5×5 k-mesh, bands at 4 k-points): 7 s on 4 vCPUs (AMD EPYC).", "Our DFT code, r²SCAN DFPT Γ-point phonons, permittivity and Born charges with their ground state (12 atoms, 108 k-points, further k-points of its own for the field's response): 29 s on 16 vCPUs (AMD EPYC).", "pydefect, finite-size charge corrections, 20 runs: 2 to 4 s each on 4 vCPUs, summing to 42 s.", "Its runs, timed or not, include those on the perfect crystal, and the semilocal search for the defect's structures."]}}